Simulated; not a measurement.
{"formula": "MnGeOS", "space_group": "P4/nmm", "property": "magnetic moments under pressure", "method": {"name": "r²SCAN, from cells of slightly less and more volume with the shape and atoms relaxed, at 0 K", "program": "dft", "known_error": "In our tests of r²SCAN on three strongly magnetic metals, the net moment's fall with pressure was within 12% of the measured one in two of them, but three times too small in YFe₂, and in 29 crystals whose d ln m/d ln V was 1 or more, another meta-GGA found no magnetic order in half, and typically differed by a factor of two in the rest."}, "notes": ["The remaining notes are on the crystal's structure and ground state.", "Without a U, r²SCAN can turn an insulating sulfide or selenide with moments into a metal, as r²SCAN did GaV₄S₈ in our tests, though most such metals had no gap in HSE06 either.", "r²SCAN can give a metal moments that are too large, or that the real one lacks, and can choose the wrong order."], "caution": "Some of these results are doubtful; see the notes after them.", "values": {"log_moment_slope_with_log_volume": 0.18, "hydrostatic_bulk_modulus_GPa": 55.0}, "structure": {"origin_choice": 2, "cell": {"a": 3.991, "c": 8.235}, "sites": [["Mn", "2c", 0.25, 0.25, 0.0426], ["Ge", "2c", 0.25, 0.25, 0.6485], ["O", "2a", 0.75, 0.25, 0], ["S", "2c", 0.25, 0.25, 0.3604]], "relaxed_in": "r²SCAN", "starting_structure": "a calculated one from the Open Quantum Materials Database"}, "ground_state": {"method": "r²SCAN", "program": "dft", "energy_above_hull_meV_per_atom": 304, "magnetic_order": "antiferromagnetic"}, "notes_on_the_results": {"notes": ["With 2% less and more volume (steps of 0.02 in ln V), and the shape and atoms relaxed, in the same magnetic order, the pressure changes by +1.17 and −1.03 GPa, which is a bulk modulus of 55.0 GPa. Each 1% of volume changes a by 0.15% and c by 0.71%.", "The integral of the spin density's size, which is 1.16 μB per atom, changes by −0.35% when squeezed and by +0.35% when stretched, so d ln m/d ln V is 0.18.", "Its elastic constants didn't settle whether the structure is mechanically stable, and these results are for it with its symmetry kept.", "The remaining notes are on the crystal's structure and ground state.", "Another structure of this formula, one from OQMD in space group Pca2_1, lies 146 meV per atom below the crystal."]}, "run_times": {"this_property": ["r²SCAN relaxation in a fixed cell, 7 runs (16 atoms, 324 k-points, spin-polarised): from 11 s (2 steps) to 41 s (4 steps) on 16 vCPUs, summing to 2.4 min."]}}